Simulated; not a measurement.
{"formula": "Ir2PtZn4", "space_group": "Cmmm", "property": "plasma frequency and Fermi velocity", "method": {"name": "r²SCAN", "program": "The DFT code and BoltzTraP2 26.3.1", "known_error": "In our tests on 28 metals, its plasma frequencies missed the measured ones by 13% in the median and were mostly too high, most of all in the magnets Fe and FeSn, at 1.7 and 2.6 times the measured."}, "notes": ["BoltzTraP2 interpolated the bands from 822 irreducible k-points. The sums over the Fermi surface are at 300 K, without spin–orbit coupling. The plasma frequency is Drude's, unscreened. All electrons are taken to have one mean free path λ, which isn't calculated. Correlations that make electrons heavier are left out."], "structure": {"cell": {"a": 5.878, "b": 8.459, "c": 4.223}, "sites": [["Ir", "4i", 0, 0.2657, 0], ["Pt", "2c", 0.5, 0, 0.5], ["Zn", "4f", 0.25, 0.25, 0.5], ["Zn", "4g", 0.2169, 0, 0]], "relaxed_in": "r²SCAN", "starting_structure": "a calculated one from the Alexandria database"}, "values": {"plasma_frequency_eV": 4.73, "rms_fermi_velocity_1e5_m_per_s": 5.9, "resistivity_times_mean_free_path_1e-16_ohm_m2": 14.2, "lowest_plasma_frequency_eV": 3.61, "highest_plasma_frequency_eV": 5.27, "resistivity_times_mean_free_path_along_best_axis_1e-16_ohm_m2": 11.9, "resistivity_times_mean_free_path_along_worst_axis_1e-16_ohm_m2": 21.7}, "ground_state": {"method": "r²SCAN", "program": "dft", "energy_above_hull_meV_per_atom": 44, "magnetic_order": "none"}, "notes_on_the_results": {"notes": ["The plasma frequency is 5.27 eV along c, 5.13 along b and 3.61 along a, with a root mean square of 4.73. On their own k-mesh, these sums have 0.37 states per eV and atom at the Fermi level.", "The resistivity times λ is 11.9 × 10⁻¹⁶ Ω m² along b, 12.3 along c and 21.7 along a, with a harmonic mean of 14.2."]}, "run_times": {"this_property": ["r²SCAN single point with band energies (7 atoms, 420 k-points, bands at 128 k-points): 25 s on 4 vCPUs (Intel Xeon).", "r²SCAN single point with band energies, 4 runs (7 atoms, 420 k-points): from 9 s (bands at 324 k-points) to 14 s (bands at 822 k-points) on 16 vCPUs (AMD EPYC), summing to 45 s.", "BoltzTraP2, band interpolation and Boltzmann transport, 3 runs (7 atoms, 6 bands): from 9 s (128 irreducible k-points) to 10 s (822 irreducible k-points) on 4 vCPUs (AMD EPYC), summing to 28 s.", "Together these used 16 vCPU-minutes."]}}